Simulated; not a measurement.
{"formula": "ScFe2", "space_group": "P6_3/mmc", "property": "relaxed structure and ground state", "method": {"name": "r²SCAN+D3", "program": "dft", "in_general": "The crystal is relaxed with density functional theory in a plane-wave PAW code, using r²SCAN+D3, with spin. That is r²SCAN, a meta-GGA functional, with the D3(BJ) correction for dispersion forces. DFT starts from a learned potential's guess (PET-MAD or PET-OMat) where that lies near the starting structure, and from the starting structure too where the guess goes far. A few collinear magnetic orders are tried wherever a moment survives, and the relaxation keeps the starting symmetry unless such an order lowers it. All this is at 0 K, for perfectly ordered crystals, without zero-point energy, spin–orbit coupling or a Hubbard U. D3 adds an attraction between pairs of atoms, whose strength goes by their elements and their numbers of neighbours. It is used with Becke–Johnson damping and without its three-body term. D4 has one, but its pair terms differ too, since they depend on charges and have other fitted numbers. In the binding between layers, chains or molecules, that difference outweighed the triples in about half of 38 crystals that we compared. For some elements the pairs' strength can change abruptly with the number of neighbours, which put steps of up to 75 meV per atom in the energies of their measured crystals as we scaled the cells. Such steps turned up with Cr, Mn, Fe, Co, Ni, Ge, Mo, Tc, Ru, Pd, In, Sn, W, Re, Tl and Pb, though seldom with some of them.", "caveats": ["In our tests, without D3, r²SCAN made most magnetic metals' net moments too large, a few by over half. A weak moment can be several times too large, and even a large one may not be real.", "r²SCAN puts the magnetic metals Cr, Fe and Co too low in energy beside many of their compounds, so one that has been made can seem unstable, most of all where that element is among its competing phases. In our tests, the formation energies of CoSb, Co₂P, Zr₂Co, HfCo₂, FeGe, FeSi and Cr₃Si lay about 0.1 to 0.2 eV per atom above measured ones, but those of Pt's alloys with Cr or Fe (CrPt₃, FePt, FePt₃ and Fe₃Pt) lay about as far below."]}, "notes": ["r²SCAN puts the magnetic metals Cr, Fe and Co too low in energy beside many of their compounds, so one that has been made can seem unstable, most of all where that element is among its competing phases. In our tests, the formation energies of CoSb, Co₂P, Zr₂Co, HfCo₂, FeGe, FeSi and Cr₃Si lay about 0.1 to 0.2 eV per atom above measured ones, but those of Pt's alloys with Cr or Fe (CrPt₃, FePt, FePt₃ and Fe₃Pt) lay about as far below.", "In our tests, without D3, r²SCAN made most magnetic metals' net moments too large, a few by over half. A weak moment can be several times too large, and even a large one may not be real.", "The dispersion term of r²SCAN+D3 can change abruptly with an atom's number of neighbours. As we scaled measured crystals' cells, this put steps of up to 43 meV per atom in the energies of some with Fe. We didn't check this crystal or its elements' references for such a step. One could make its cell and energy wrong."], "structure": {"cell": {"a": 4.958, "c": 8.086}, "sites": [["Sc", "4f", "1/3", "2/3", 0.0632], ["Fe", "2a", 0, 0, 0], ["Fe", "6h", 0.8328, 0.6656, 0.25]], "relaxed_in": "r²SCAN+D3", "starting_structure": "a calculated one from the Materials Project", "before_relaxation": {"space_group": "P6_3/mmc", "cell": {"a": 4.988, "c": 8.138}, "sites": [["Sc", "4f", "1/3", "2/3", 0.0633], ["Fe", "2a", 0, 0, 0], ["Fe", "6h", 0.8331, 0.6662, 0.25]]}}, "values": {"volume_Å3_per_atom": 14.34, "density_g_per_cm3": 6.04, "formation_energy_eV_per_atom": -0.159, "band_gap_eV": 0.0, "magnetic_order": "ferrimagnetic", "net_spin_moment_μB_per_formula_unit": 3.38, "largest_atomic_spin_moment_μB": 2.44}, "notes_on_the_results": {"notes": ["Relaxed ScFe₂: space group P6_3/mmc, 12 atoms in the primitive cell, 14.34 Å³ per atom, 6.04 g/cm³", "Neighbours: Sc has 12 Fe (6 at 2.90 and 6 at 2.91 Å) and 4 Sc (1 at 3.02 and 3 at 3.04 Å). Fe1 has 6 Fe at 2.48 Å and 6 Sc at 2.91 Å [icosahedron]. Fe2 has 6 Fe (2 at 2.47, 2 at 2.48 and 2 at 2.49 Å) and 6 Sc (4 at 2.90 and 2 at 2.91 Å) [icosahedron].", "Formation energy: −0.159 eV per atom, from hcp Sc (space group P6_3/mmc, ferromagnetic in r²SCAN+D3, unlike the real metal; the moments lower it by about 40 meV per atom) and ferromagnetic bcc Fe (space group Im-3m).", "Magnetism: ferrimagnetic, with a net moment of 3.38 μB per formula unit (μ₀M = 0.914 T). The moments within atomic spheres, whose radii are about 0.4 of each atom's shortest bond and so grow with it, are Sc −0.72, Fe1 2.44, Fe2 2.44 μB.", "This is the lowest state found from 12 collinear starts. On the structure relaxed from parallel spins, rougher runs with fewer k-points give the states these energies in meV per Fe, by the share of pairs that are opposed: parallel on Fe1 and Fe2 with Sc opposed, 0; 2/3 of Fe2–Fe2 at 2.47 Å and none of Fe1–Fe2 at 2.48 Å, +121; none of Fe2–Fe2 at 2.47 Å and half of Fe1–Fe2 at 2.48 Å, +153. With each relaxed and with the full k-points, the best other state whose large spins aren't parallel lies 107 meV per Fe higher. The list leaves out further states, from +188 up.", "Band gap (r²SCAN+D3): none, so it is a metal. The density of states at the Fermi level, averaged over about 0.1 eV, is 0.64 per eV per atom. Its spin polarisation is 42%, in favour of the minority spin."]}, "run_times": {"this_calculation": ["r²SCAN+D3 single point, 4 runs (12 atoms, spin-polarised): from 20 s (75 k-points) to 43 s (245 k-points, light settings) on 4 vCPUs (AMD EPYC), summing to 1.9 min.", "r²SCAN+D3 relaxation, 3 runs (spin-polarised): from 14 s (12 atoms, 320 k-points, 5 steps) to 54 s (24 atoms, 128 k-points, 6 steps) on 16 vCPUs (AMD EPYC), summing to 1.7 min.", "r²SCAN+D3 single point, 4 runs (12 atoms, light settings): from 9 s (245 k-points) to 25 s (245 k-points, spin-polarised) on 4 vCPUs (AMD EPYC), summing to 62 s.", "r²SCAN+D3 single point, 8 runs (spin-polarised): from 18 s to 83 s (both of those: 24 atoms, 120 k-points, light settings) on 16 vCPUs, summing to 5.0 min.", "r²SCAN+D3 single point with band energies (12 atoms, 600 k-points, bands at 125 k-points, spin-polarised): 40 s on 16 vCPUs (Intel Xeon).", "s-dftd3, D3 dispersion energies at several volumes (12 atoms): 1 s on 4 vCPUs (AMD EPYC).", "Together these used 2.2 vCPU-hours."]}}